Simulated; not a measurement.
{"formula": "V3Cr13", "space_group": "Amm2", "property": "plasma frequency and Fermi velocity", "method": {"name": "r²SCAN", "program": "The DFT code and BoltzTraP2 26.3.1", "known_error": "In our tests on 28 metals, its plasma frequencies missed the measured ones by 13% in the median and were mostly too high, most of all in the magnets Fe and FeSn, at 1.7 and 2.6 times the measured."}, "notes": ["BoltzTraP2 interpolated the bands from 1136 irreducible k-points. The sums over the Fermi surface are at 300 K, without spin–orbit coupling. The plasma frequency is Drude's, unscreened. All electrons are taken to have one mean free path λ, which isn't calculated. Correlations that make electrons heavier are left out.", "These are the figures of the magnetic order that is given, and can change much with that order.", "The remaining notes are on the crystal's structure and ground state.", "r²SCAN puts the magnetic metals Cr, Fe and Co too low in energy beside many of their compounds, so one that has been made can seem unstable, most of all where that element is among its competing phases.", "r²SCAN can give a metal moments that are too large, or that the real one lacks, and can choose the wrong order."], "structure": {"cell": {"a": 5.87, "b": 8.397, "c": 8.402}, "sites": [["V", "2a", 0, 0, 0], ["V", "4c", 0.2501, 0, 0.2524], ["Cr", "2a", 0, 0, 0.5038], ["Cr", "2b", 0.5, 0, 0.0009], ["Cr", "2b", 0.5, 0, 0.5042], ["Cr", "4c", 0.25, 0, 0.7524], ["Cr", "4d", 0, 0.2487, 0.7521], ["Cr", "4e", 0.5, 0.2486, 0.7524], ["Cr", "8f", 0.25, 0.2499, 0.5023]], "relaxed_in": "r²SCAN", "starting_structure": "a calculated one from the Alexandria database"}, "values": {"plasma_frequency_eV": 4.22, "rms_fermi_velocity_1e5_m_per_s": 4.05, "resistivity_times_mean_free_path_1e-16_ohm_m2": 12.2, "lowest_plasma_frequency_eV": 3.97, "highest_plasma_frequency_eV": 4.67, "resistivity_times_mean_free_path_along_best_axis_1e-16_ohm_m2": 9.1, "resistivity_times_mean_free_path_along_worst_axis_1e-16_ohm_m2": 14.8, "spin_polarisation_of_current_percent": -14}, "ground_state": {"method": "r²SCAN", "program": "dft", "energy_above_hull_meV_per_atom": 26, "magnetic_order": "ferrimagnetic"}, "notes_on_the_results": {"notes": ["The plasma frequency is 4.67 eV along a, 3.97 along b and 3.97 along c, with a root mean square of 4.22.", "The resistivity times λ is 9.10 × 10⁻¹⁶ Ω m² along a, 14.7 along c and 14.8 along b, with a harmonic mean of 12.2.", "The mean plasma frequency is 2.76 eV for the majority spin and 3.19 eV for the minority spin, which add in squares. In these sums the two spins have 0.22 and 0.32 states per eV and atom, with root-mean-square velocities of 4.17 and 3.96 × 10⁵ m/s. With one relaxation time, the current's spin polarisation is 14%, in favour of the minority spin."]}, "run_times": {"this_property": ["r²SCAN single point with band energies, 9 runs (16 atoms, 420 k-points, spin-polarised): from 68 s (bands at 75 k-points) to 3.6 min (bands at 378 k-points) on 16 vCPUs, summing to 22 min.", "BoltzTraP2, band interpolation and Boltzmann transport, 4 runs (16 atoms, 19 bands): from 5 s (172 irreducible k-points) to 16 s (1,136 irreducible k-points) on 4 vCPUs (AMD EPYC), summing to 34 s.", "Together these used 5.8 vCPU-hours."]}}